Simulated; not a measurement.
{"formula": "SrIrAl3", "space_group": "Imma", "property": "Mössbauer parameters", "of": {"nucleus": "193Ir"}, "method": {"name": "r²SCAN", "program": "dft", "known_error": "These runs use's own PAW data, which differ from the ground state's."}, "notes": ["Spin–orbit coupling is left out, which can move the gradients at and beside Ir. In our tests it moved some heavy elements' by next to nothing, and Bi's in Bi₂Se₃ by over half."], "values": {"sites": {"Ir": {"isomer_shift_mm_per_s": 0.72, "quadrupole_splitting_mm_per_s": -1.58, "Vzz_1e21_V_per_m2": -9.71, "asymmetry": 0.58, "Vzz_axis": "along b"}}}, "structure": {"cell": {"a": 6.191, "b": 9.609, "c": 7.202}, "sites": [["Sr", "4e", 0, 0.25, 0.4003], ["Ir", "4a", 0, 0, 0], ["Al", "4e", 0, 0.25, 0.9161], ["Al", "8g", 0.25, 0.553, 0.25]], "relaxed_in": "r²SCAN", "starting_structure": "a guess, made by putting other elements into a known structure and scaling its cell"}, "ground_state": {"method": "r²SCAN", "program": "dft", "energy_above_hull_meV_per_atom": 70, "magnetic_order": "none"}, "notes_on_the_results": {"notes": ["The parameters are for atoms at rest. Velocities are for the γ ray of 73 keV. The splitting has the sign of eQVzz, for the ground level's tabulated quadrupole moment Q of +751 mb (Stone, IAEA, INDC(NDS)-0833, 2021).", "By Löwdin's projections in the DFT code, Ir's d orbitals hold 8.23 electrons, and dxy + dx²−y² − (dxz + dyz)/2 − dz² is −0.06, with z along the axis of Vzz. These counts move charge from anions to cations, so they compare only between sites with like neighbours, and to about 0.03 electron. A positive imbalance makes Vzz more positive, but uneven p orbitals, which aren't counted, often outweigh it.", "The isomer shift is against Ir metal, from the density at the nucleus by a straight line that is fitted to the measured shifts of 7 sites. So few sites make the known error itself unsure, and five of them are complex ions, which we calculated in salts of our own choice."]}, "run_times": {"this_property": ["r²SCAN single point with electric field gradients (10 atoms, 1,728 k-points): 3.3 min on 4 vCPUs (Intel Xeon).", "r²SCAN single point with electric field gradients on a coarser k-mesh as a check (10 atoms, 1,008 k-points): 30 s on 4 vCPUs (Intel Xeon).", "r²SCAN single point (10 atoms, 8×8×8 k-mesh): 7 s on 16 vCPUs (AMD EPYC).", "Together these used 17 vCPU-minutes."]}}